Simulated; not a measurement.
{"formula": "AgI", "space_group": "F-43m", "property": "the electronic and static permittivities, Born charges and optical vibrations at Γ", "method": {"name": "the dielectric response, starting from the crystal as relaxed in r²SCAN+D4", "program": "our DFT code", "run_in": "r²SCAN+D4", "as_run": ["Our DFT code calculated the response to a field by perturbation theory in r²SCAN, and the vibrations at Γ from displacements in r²SCAN+D4, for the relaxed crystal."], "by_quantity": ["birefringence: r²SCAN, of the electrons alone, at long wavelengths; in size", "electronic permittivity: r²SCAN", "refractive index: r²SCAN, of the electrons alone, at long wavelengths"], "in_general": "Perturbation theory gives the electronic permittivity and, except in most magnets, the Born charges. Where it can't take the ground state's functional, another stands in. Harmonic vibrations give the ions' part. Against measurements, r²SCAN's electronic permittivity was typically 5% off (HSE06's 2%), at worst 31% high or 66% low, and the top frequency 3%. Across 120 crystals, r²SCAN's static permittivity was typically 4% off below 20, and 21% above. Our DFT code gives the electrons' response and force constants. A repeat uses VASP. Our own scripts take slopes where runs give only forces or Berry phases, impose symmetry and sum rules, find the modes, and apply Gonze and Lee's formulas."}, "notes": ["Our DFT code calculated the response to a field by perturbation theory in r²SCAN, and the vibrations at Γ from displacements in r²SCAN+D4, for the relaxed crystal."], "values": {"electronic_permittivity": "4.68 (in r²SCAN)", "static_permittivity": 6.4, "refractive_index": "2.164 (in r²SCAN)", "birefringence": "0 (in r²SCAN)", "lowest_optical_vibration_at_Γ_in_cm⁻¹": 101, "highest_vibration_at_Γ_without_the_longitudinal_shift_in_cm⁻¹": 101, "highest_vibration_at_Γ_with_the_longitudinal_shift_in_cm⁻¹": 118}, "structure": {"cell": {"a": 6.539}, "sites": [["Ag", "4a", 0, 0, 0], ["I", "4c", 0.25, 0.25, 0.25]], "relaxed_in": "r²SCAN+D4", "starting_structure": "a measured one from the Crystallography Open Database"}, "notes_on_the_results": {"notes": ["Electronic permittivity ε∞, with the ions held: 4.68. Well below the gap and above the vibrations, the mean gives a refractive index of 2.164.", "Born charges in e, as means over directions: Ag +1.21, I −1.21.", "Static permittivity, with the ions free and the cell held: 6.42. The ions' part comes from the vibration at 101 cm⁻¹, whose kinetic energy is 54% Ag and 46% I.", "Optical vibrations at Γ, without the longitudinal shift, in cm⁻¹: 101* (×3). Those marked * are infrared-active. With the field that a long polar wave brings, the highest frequency in any direction is 118 cm⁻¹."]}, "run_times": {"this_calculation": ["Our DFT code, r²SCAN+D4 finite-difference Γ-point phonons with their ground state (2 atoms, 6×6×6 k-mesh): 6 s on 4 vCPUs (AMD EPYC).", "Our DFT code, r²SCAN DFPT permittivity and Born charges with their ground state (2 atoms, 6×6×6 k-mesh, 6×6×6 k-mesh for the field's response in a reduced basis): 38 s on 4 vCPUs (Intel Xeon).", "Together these used 2.9 vCPU-minutes."]}}